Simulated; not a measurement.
{"formula": "La2AlTe", "space_group": "Cmcm", "property": "magnetic moments under pressure", "method": {"name": "r²SCAN+rVV10, from cells of slightly less and more volume with the shape and atoms relaxed, at 0 K", "program": "dft", "known_error": "In our tests of r²SCAN on three strongly magnetic metals, the net moment's fall with pressure was within 12% of the measured one in two of them, but three times too small in YFe₂, and in 29 crystals whose d ln m/d ln V was 1 or more, another meta-GGA found no magnetic order in half, and typically differed by a factor of two in the rest."}, "notes": ["The values leave out spin–orbit coupling."], "caution": "The crystal's structure or ground state is in some doubt; see the notes after the results.", "structure": {"cell": {"a": 4.696, "b": 24.681, "c": 4.426}, "sites": [["La", "4c", 0, 0.0622, 0.25], ["La", "4c", 0, 0.324, 0.25], ["Al", "4c", 0, 0.4657, 0.25], ["Te", "4c", 0, 0.1922, 0.25]], "relaxed_in": "r²SCAN+rVV10", "starting_structure": "a calculated one from the Alexandria database"}, "values": {"log_moment_slope_with_log_volume": -1.75, "hydrostatic_bulk_modulus_GPa": 54.7}, "ground_state": {"method": "r²SCAN+rVV10", "program": "dft", "energy_above_hull_meV_per_atom": 36, "magnetic_order": "ferromagnetic", "kind_of_order_is_decided_in_this_method": false}, "notes_on_the_results": {"notes": ["With 2% less and more volume (steps of 0.02 in ln V), and the shape and atoms relaxed, in the same magnetic order, the pressure changes by +1.14 and −1.05 GPa, which is a bulk modulus of 54.7 GPa. Each 1% of volume changes a by 0.31%, b by 0.35% and c by 0.34%.", "The integral of the spin density's size, which is 0.09 μB per atom, changes by +3.79% when squeezed and by −3.22% when stretched, so d ln m/d ln V is −1.75. The net moment changes by +0.003 and −0.002 μB per formula unit.", "The remaining notes are on the crystal's structure and ground state.", "The magnetic order is undecided, since a rougher run with opposed spins, which are slight within the atomic spheres, ended near or below parallel spins and wasn't followed up. DFT often gives a metal weak moments that the real one lacks, so this one's may not be real."]}, "run_times": {"this_property": ["r²SCAN+rVV10 relaxation in a fixed cell, 6 runs (8 atoms, 336 k-points, spin-polarised): from 27 s (1 step) to 59 s (4 steps) on 16 vCPUs (AMD EPYC), summing to 4.5 min."]}}